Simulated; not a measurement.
{"formula": "Au6Zn8Sn", "space_group": "R-3", "property": "Bader charges", "method": {"name": "r²SCAN, with Bader's analysis of the density", "program": "our DFT code", "known_error": "In our tests on over 100 crystals, our DFT code's and VASP's mean charges of an element differed by 0.01 e in the median, and by about 0.3 e at most, in perchlorates, where our DFT code's match a calculation with all the electrons."}, "notes": ["A Bader charge is not an oxidation state: in a salt it's usually smaller, and in an alloy it also counts how the atoms share the space.", "Our own script averages the atoms' charges, and gives any maximum of the density on a bond between two like atoms of a non-metal or metalloid to those atoms.", "Electrons between the atoms, as in an electride, count as an atom's unless the density has a maximum there.", "The values leave out spin–orbit coupling."], "structure": {"cell": {"a": 7.568, "c": 16.211}, "sites": [["Au", "18f", 0.0003, 0.3476, 0.9418], ["Zn", "6c", 0, 0, 0.3338], ["Zn", "18f", 0.0019, 0.6704, 0.8815], ["Sn", "3a", 0, 0, 0]], "relaxed_in": "r²SCAN", "starting_structure": "a calculated one from the Alexandria database"}, "values": {"mean_charges_e": {"Au": -0.84, "Zn": 0.55, "Sn": 0.63}, "mean_basin_volumes_Å3": {"Au": 22.8, "Zn": 14.0, "Sn": 19.5}}, "ground_state": {"method": "r²SCAN", "program": "our DFT code", "energy_above_hull_meV_per_atom": 28, "magnetic_order": "none"}, "run_times": {"this_property": ["Our DFT code, r²SCAN single point with Bader charges (15 atoms, 324 k-points): 33 s on 16 vCPUs (Intel Xeon)."]}}